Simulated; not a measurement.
{"formula": "Rh8Sn", "space_group": "I4/mmm", "property": "Bader charges", "method": {"name": "r²SCAN, with Bader's analysis of the density", "program": "our DFT code", "known_error": "In our tests on over 100 crystals, our DFT code's and VASP's mean charges of an element differed by 0.01 e in the median, and by about 0.3 e at most, in perchlorates, where our DFT code's match a calculation with all the electrons."}, "notes": ["Sites are numbered by element in the order of the structure's list, and are given only where an element's atoms differ by 0.05 e or more.", "A Bader charge is not an oxidation state: in a salt it's usually smaller, and in an alloy it also counts how the atoms share the space.", "Our own script averages the atoms' charges, and gives any maximum of the density on a bond between two like atoms of a non-metal or metalloid to those atoms.", "Electrons between the atoms, as in an electride, count as an atom's unless the density has a maximum there.", "The values leave out spin–orbit coupling."], "caution": "The crystal's structure or ground state is in some doubt; see the notes after the results.", "structure": {"cell": {"a": 8.181, "c": 3.866}, "sites": [["Rh", "8h", 0.3283, 0.3283, 0], ["Rh", "8i", 0.3368, 0, 0], ["Sn", "2a", 0, 0, 0]], "relaxed_in": "r²SCAN", "starting_structure": "a calculated one from the Alexandria database"}, "values": {"mean_charges_e": {"Rh": -0.11, "Sn": 0.86}, "charges_of_unlike_sites_e": {"Rh1": -0.14, "Rh2": -0.08}, "mean_basin_volumes_Å3": {"Rh": 14.4, "Sn": 14.1}}, "ground_state": {"method": "r²SCAN", "program": "our DFT code", "energy_above_hull_meV_per_atom": 56, "magnetic_order": "ferromagnetic", "kind_of_order_is_decided_in_this_method": false}, "notes_on_the_results": {"notes": ["The remaining notes are on the crystal's structure and ground state.", "The magnetic order is undecided, since the lowest states are too close to rank with confidence. DFT often gives a metal weak moments that the real one lacks, so this one's may not be real."]}, "run_times": {"this_property": ["Our DFT code, r²SCAN single point with Bader charges (9 atoms, 648 k-points, spin-polarised): 2.1 min on 4 vCPUs (Intel Xeon)."]}}